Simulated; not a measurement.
{"formula": "FeV6Sb3O24", "space_group": "R3", "property": "effective masses", "method": {"name": "r²SCAN+U without spin–orbit coupling or phonons, as the bare bands' conductivity masses, averaged over each edge's carriers at 300 K", "program": "The DFT code and BoltzTraP2 26.3.1"}, "notes": ["A carrier's mass is the harmonic mean over directions.", "The distance to the next band is the least at one k-point, among the states within 0.1 eV of the edge.", "A density-of-states mass is that of one band with both spins which would hold as many carriers.", "The moments are held in their order, which a real crystal may have lost at 300 K. Another order, even of nearly the same energy, can halve or double a heavy mass.", "These masses can depend strongly on the U, and with the same U two codes differed by a quarter in one of our tests. Real carriers in such a crystal may hop as small polarons, which are left out.", "Coordinates of k are in the reciprocal axes of the conventional cell.", "The remaining notes are on the crystal's structure and ground state.", "In our tests on oxides, the gap in r²SCAN with a U missed measured ones by 0.5 eV on average, and was about as often too wide as too narrow.", "r²SCAN+U can choose the wrong magnetic order, or give one to a crystal that really has none."], "caution": "Some of these results are doubtful; see the notes after them.", "values": {"electron_mass_mₑ": 2.7, "electron_masses_by_direction_mₑ": {"in the ab plane": 2.3, "along c": 4.1}, "electron_density_of_states_mass_mₑ": 1.4, "effective_density_of_conduction_states_at_300_K_per_cm3": 4.3e+19, "conduction_bottom_at": "zone-boundary point k = (0, 0, 1.5)", "distance_to_the_next_conduction_band_of_its_spin_eV": 0.14, "distance_to_the_conduction_bottom_of_the_other_spin_eV": 0.35, "hole_mass_mₑ": 11, "hole_masses_by_direction_mₑ": {"in the ab plane": 15, "along c": 6.9}, "hole_density_of_states_mass_mₑ": 13, "effective_density_of_valence_states_at_300_K_per_cm3": 1.1e+21, "valence_top_at": "near k = (0, 0, 0.26)", "distance_to_the_next_valence_band_of_its_spin_eV": 0.0, "distance_to_the_valence_top_of_the_other_spin_eV": 0.01}, "structure": {"cell": {"a": 8.873, "c": 23.409}, "sites": [["Fe", "3a", 0, 0, -0.0039], ["V", "9b", 0.001, 0.2829, 0.1055], ["V", "9b", 0.0036, 0.718, 0.6042], ["Sb", "3a", 0, 0, 0.2095], ["Sb", "3a", 0, 0, 0.5006], ["Sb", "3a", 0, 0, 0.7141], ["O", "9b", -0.0162, 0.168, 0.7641], ["O", "9b", 0.0112, 0.1876, 0.0464], ["O", "9b", 0.0765, 0.8674, 0.2563], ["O", "9b", 0.0783, 0.8708, 0.5497], ["O", "9b", 0.1473, 0.6544, 0.6129], ["O", "9b", 0.1549, 0.6731, 0.3332], ["O", "9b", 0.2002, 0.4606, 0.8274], ["O", "9b", 0.206, 0.4585, 0.1197]], "relaxed_in": "r²SCAN+U (U = 2.5 eV on Fe and 1 eV on V)", "starting_structure": "a guess, made by putting other elements into another crystal's structure, and relaxing or resizing it with learned potentials"}, "ground_state": {"method": "r²SCAN+U", "program": "dft", "energy_above_hull_meV_per_atom": 0, "magnetic_order": "ferromagnetic", "kind_of_order_is_decided_in_this_method": false}, "notes_on_the_results": {"notes": ["The remaining notes are on the crystal's structure and ground state.", "The magnetic order is undecided, since the lowest states are too close to rank with confidence. The spins lie 8.9 Å or more apart and hardly couple, so they would be paramagnetic at all but the lowest temperatures.", "The gap depends on the order: in r²SCAN+U and on the same k-points, another state, with opposed spins and no net moment, has a gap that is 0.05 eV wider."], "on_the_method": {"known_error": "We have no test on magnets or on bands as narrow as its holes', whose masses depend strongly on the functional and the U, and whose real carriers often hop as small polarons."}}, "run_times": {"this_property": ["r²SCAN+U single point with band energies, 6 runs (34 atoms, 98 k-points, spin-polarised): from 47 s (bands at 1 k-point) to 6.1 min (bands at 320 k-points) on 16 vCPUs (AMD EPYC), summing to 21 min.", "BoltzTraP2, band interpolation and Boltzmann transport (34 atoms, 24 bands, 306 irreducible k-points): 8 s on 4 vCPUs (AMD EPYC).", "Together these used 5.6 vCPU-hours."]}}